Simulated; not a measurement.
{"material": "amorphous SiO₂/largely crystalline HfO₂ with an oxide layer of 75% Y and 25% Ga", "family": "dipole layers between amorphous silica and largely crystalline hafnia", "design": {"dopant": "Ga", "codopant": "Y", "share": 75}, "added_cations_1e14_per_cm2": {"Ga": 1.81, "Y": 5.44}, "method": "Learned potentials made this structure. NEP89 quenched the two films, and PET-MAD relaxed them, and then, with every mass set to 25 u, melted the middle of the stack at 5000 K, held it at 3200 K for 4.5 ps, cooled it to 1400 K in 9 ps and then to 100 K, and relaxed it. r²SCAN at 500 eV (PAW, Γ point, dipole correction) then relaxed it for up to 12 steps, towards 0.12 eV/Å. Atoms tagged 0 stayed where the potentials put them, and those tagged 2 moved as one body. The undoped stacks' and crystalline oxides' values were calculated beforehand in the DFT code, with the same PAW files. A threshold shift is the vacuum step of a blank, which is the same stack with a layer of HfO₂, less this stack's.", "check_against_measurements": "This method missed its check: for six elements, differences between mean shifts were 0.32 V off, where 0.25 was allowed and predicting no change gives 0.44. That supports a large change's direction, and not its size. The other quantities are unchecked. No measured shift was compared for Ga. Measured with Y alone, in other stacks: −0.14 V for 0.1 nm of its oxide, and −0.22 V for 0.7 nm (Zheng et al., IEEE Transactions on Electron Devices, 2022).", "limits": "There is no silicon channel, gate metal or fixed charge, and the layer was put at the interface by hand. The potentials have no explicit long-range electrostatics. PET-MAD's energies favour large dipoles more than r²SCAN's do, so it probably exaggerates differences between layers. The slab's free faces can set its gap. The melt's height is fixed by an assumed volume for each oxide, which the added thickness mostly repeats.", "note": "This is one small glass. Its step scatters from glass to glass by 0.6 to 1.2 V, depending on the layer, so only the mean of many is a prediction. A state's shares are as the DFT code divides it among the atoms, and another division would give other shares.", "zero_of_the_shifts": "The blank only adds HfO₂ to HfO₂, which should shift nothing, yet its vacuum step lies 0.26 ± 0.05 V from that of the stack with no layer, for an unknown cause. So the zero of these shifts is unsure by about that much, and those from the blank were mostly more negative than the measured ones. This layer's mean shift is negative from the blank and positive from the stack with no layer, so the calculation doesn't show which way it moves a threshold.", "threshold_shift_of_all_cells_V": {"mean": -0.229, "standard_error": 0.067, "cells": 128, "mean_from_the_stack_with_no_layer": 0.036}, "r2SCAN": {"vacuum_step_hafnia_less_silica_eV": -0.908, "slab_gap_eV": 4.295, "highest_filled_state_shares": {"Si": 0.01, "O": 0.95, "Hf": 0.04, "Ga": 0.0, "Y": 0.0}, "lowest_empty_state_shares": {"Si": 0.06, "O": 0.59, "Hf": 0.12, "Ga": 0.16, "Y": 0.07}, "threshold_shift_V": -0.718, "largest_force_left_eV_per_angstrom": 0.122, "dopants": {"Ga": {"effective_coordination_number": 3.58, "oxygen_bond_angstrom": 1.83, "share_of_its_oxygens_on_Si": 0.5, "share_of_its_oxygens_on_Hf": 0.38}, "Y": {"effective_coordination_number": 4.89, "oxygen_bond_angstrom": 2.238, "share_of_its_oxygens_on_Si": 0.48, "share_of_its_oxygens_on_Hf": 0.52}}, "Si_O_Si_bridges": 41, "oxygens_on_one_Si": 14, "O_O_bonds": 0}, "structure_from_the_learned_potentials": {"cell_angstrom": [10.5, 10.5, 29.0], "elements": "Si Si O O Si O O Si O Si Si Si O O O O Si Si O O O O Si O O O O O Si O Si O O O O O Si O Si O Si O O O O O O O O O Si O Si Si Si Si O Si O O O O O Si Si O O O O O O Si O O O O O O Hf O O O O O Hf O O Hf O Hf O O Hf O O O Hf Hf O Hf Hf O O Hf O O O O Hf Hf O Hf Hf Hf O O O O Hf O O O O O O O Hf O Hf Hf O O Hf O O O O Hf Hf Hf O Hf O O Ga O O O O Y O Ga O Y Y O O Y O O Y O Y O", "tags": "10011110111001011101001010100101101010011100011111101000111000010011101011221221211222222111112112122221121222212121111222111111212221212121112211111111111111111111", "positions_angstrom": [[3.764, 4.517, 15.709], [10.06, 7.42, 6.421], [2.42, 7.739, 7.56], [3.463, 7.999, 9.866], [6.384, 8.792, 14.68], [0.71, 3.375, 9.636], [6.102, 5.748, 10.066], [6.4, 3.985, 6.967], [2.585, 0.642, 10.721], [1.924, 3.793, 13.748], [8.383, 3.711, 12.206], [7.18, 6.887, 6.115], [9.618, 8.591, 7.473], [4.364, 1.188, 12.732], [2.889, 2.609, 8.484], [0.647, 9.556, 10.064], [0.661, 3.756, 11.187], [7.427, 4.862, 9.67], [6.654, 5.325, 6.025], [0.438, 5.37, 11.172], [2.307, 5.9, 5.764], [6.117, 7.909, 5.384], [4.943, 5.259, 11.094], [0.992, 3.598, 6.958], [4.052, 4.276, 10.176], [8.722, 7.001, 5.555], [9.692, 7.668, 11.449], [6.251, 1.048, 8.531], [8.091, 9.01, 7.838], [5.552, 4.734, 12.503], [3.432, 8.661, 8.41], [9.839, 2.998, 11.821], [1.911, 3.402, 12.141], [0.709, 1.144, 8.405], [7.527, 3.685, 10.805], [4.889, 4.062, 7.537], [9.495, 6.093, 11.212], [2.571, 5.163, 8.238], [4.986, 8.916, 6.009], [1.669, 7.867, 11.928], [1.664, 0.185, 9.425], [10.445, 9.766, 12.695], [0.806, 8.001, 5.517], [0.138, 6.085, 7.182], [6.625, 2.439, 6.386], [5.201, 10.395, 10.478], [7.604, 0.789, 11.08], [8.696, 5.323, 12.442], [7.967, 2.808, 13.483], [8.705, 5.841, 9.831], [3.248, 7.911, 11.44], [2.778, 10.134, 8.402], [0.352, 8.822, 11.478], [1.266, 2.675, 8.292], [3.678, 4.028, 8.604], [6.469, 0.862, 6.907], [4.044, 6.522, 11.83], [4.0, 0.225, 11.535], [1.474, 5.325, 13.875], [7.447, 4.266, 8.167], [7.717, 10.283, 6.85], [4.834, 8.659, 7.615], [3.55, 8.438, 5.323], [6.694, 0.211, 9.888], [1.484, 5.181, 7.012], [7.299, 7.582, 7.6], [4.185, 6.033, 15.11], [7.617, 9.456, 9.322], [5.178, 6.517, 17.822], [5.354, 0.035, 5.982], [3.769, 9.211, 12.197], [2.321, 7.546, 5.945], [2.732, 1.014, 15.836], [6.567, 1.27, 16.143], [3.511, 4.494, 23.626], [5.957, 7.988, 23.674], [7.584, 1.012, 19.977], [6.276, 6.236, 21.862], [7.393, 0.988, 22.142], [10.317, 6.208, 17.696], [3.556, 6.233, 21.666], [7.831, 9.777, 18.078], [2.386, 8.064, 20.029], [8.81, 9.736, 21.665], [7.394, 4.487, 22.148], [8.764, 7.988, 23.623], [3.51, 0.989, 23.617], [2.145, 7.985, 22.144], [5.952, 0.984, 23.667], [1.17, 4.551, 18.124], [2.724, 9.271, 17.883], [7.474, 2.822, 18.029], [9.268, 9.843, 19.542], [7.754, 6.424, 18.038], [8.758, 0.99, 23.618], [2.539, 0.881, 20.102], [1.166, 7.994, 18.193], [10.058, 6.236, 23.251], [10.239, 7.941, 19.738], [2.145, 4.487, 22.148], [4.81, 9.734, 23.246], [6.275, 2.738, 21.86], [1.03, 9.737, 21.864], [6.363, 4.705, 17.97], [1.976, 2.632, 18.123], [5.956, 4.483, 23.677], [10.149, 3.286, 17.198], [8.804, 2.741, 21.666], [4.807, 6.235, 23.253], [2.142, 0.988, 22.146], [3.555, 2.744, 21.667], [9.088, 6.232, 19.614], [7.396, 7.986, 22.147], [3.377, 2.675, 19.544], [1.026, 6.236, 21.857], [7.695, 4.819, 16.106], [4.81, 1.402, 19.02], [10.362, 9.477, 17.737], [8.975, 2.776, 19.514], [8.762, 4.494, 23.624], [3.558, 9.734, 21.661], [1.025, 2.737, 21.856], [1.777, 7.877, 15.932], [7.692, 7.99, 20.04], [10.083, 1.151, 19.44], [10.168, 4.456, 19.649], [1.038, 1.862, 16.289], [5.254, 9.67, 17.992], [10.057, 9.735, 23.253], [3.827, 6.228, 19.555], [0.707, 7.984, 23.674], [0.701, 0.988, 23.675], [4.807, 2.736, 23.252], [2.352, 4.525, 19.977], [0.705, 4.484, 23.674], [7.579, 4.616, 19.914], [3.514, 7.987, 23.616], [3.726, 9.741, 19.522], [10.056, 2.737, 23.25], [6.454, 8.076, 18.432], [4.814, 4.375, 19.273], [6.489, 0.906, 18.135], [6.281, 9.735, 21.854], [8.804, 6.238, 21.665], [8.83, 6.19, 16.448], [5.034, 3.898, 16.503], [2.426, 6.324, 18.148], [9.748, 0.97, 15.607], [4.943, 7.984, 19.844], [0.804, 7.25, 14.215], [6.833, 8.258, 16.177], [5.251, 6.112, 13.634], [3.493, 3.579, 14.34], [8.312, 2.749, 15.837], [4.573, 1.266, 14.864], [7.56, 9.817, 14.164], [4.913, 9.474, 14.915], [8.71, 0.663, 12.843], [2.335, 4.484, 16.412], [9.427, 7.447, 15.295], [3.851, 8.138, 16.365], [6.279, 7.545, 13.648], [8.893, 9.502, 16.105], [0.926, 2.813, 14.549]]}, "structure_after_r2SCAN": {"cell_angstrom": [10.5, 10.5, 29.0], "elements": "Si Si O O Si O O Si O Si Si Si O O O O Si Si O O O O Si O O O O O Si O Si O O O O O Si O Si O Si O O O O O O O O O Si O Si Si Si Si O Si O O O O O Si Si O O O O O O Si O O O O O O Hf O O O O O Hf O O Hf O Hf O O Hf O O O Hf Hf O Hf Hf O O Hf O O O O Hf Hf O Hf Hf Hf O O O O Hf O O O O O O O Hf O Hf Hf O O Hf O O O O Hf Hf Hf O Hf O O Ga O O O O Y O Ga O Y Y O O Y O O Y O Y O", "tags": "10011110111001011101001010100101101010011100011111101000111000010011101011221221211222222111112112122221121222212121111222111111212221212121112211111111111111111111", "positions_angstrom": [[3.672, 4.899, 15.521], [10.06, 7.42, 6.421], [2.42, 7.739, 7.56], [3.475, 8.002, 9.848], [6.29, 9.111, 14.412], [0.709, 3.353, 9.647], [5.992, 5.856, 9.947], [6.4, 3.985, 6.967], [2.558, 0.676, 10.681], [1.668, 4.016, 13.808], [8.225, 3.869, 12.115], [7.18, 6.887, 6.115], [9.618, 8.591, 7.473], [4.3, 1.345, 12.598], [2.889, 2.609, 8.484], [0.608, 9.592, 9.997], [0.544, 3.828, 11.162], [7.342, 4.99, 9.601], [6.654, 5.325, 6.025], [0.332, 5.435, 11.028], [2.307, 5.9, 5.764], [6.117, 7.909, 5.384], [4.907, 5.33, 11.048], [0.992, 3.598, 6.958], [4.04, 4.279, 10.182], [8.722, 7.001, 5.555], [9.642, 7.762, 11.385], [6.251, 1.048, 8.531], [8.091, 9.01, 7.838], [5.61, 4.894, 12.444], [3.432, 8.661, 8.41], [9.675, 3.114, 11.748], [1.684, 3.481, 12.238], [0.709, 1.144, 8.405], [7.395, 3.813, 10.722], [4.889, 4.062, 7.537], [9.418, 6.2, 11.124], [2.571, 5.163, 8.238], [4.986, 8.916, 6.009], [1.622, 7.924, 11.834], [1.656, 0.199, 9.399], [10.449, 9.827, 12.654], [0.806, 8.001, 5.517], [0.138, 6.085, 7.182], [6.625, 2.439, 6.386], [5.222, 10.409, 10.486], [7.648, 0.888, 11.008], [8.594, 5.462, 12.346], [7.781, 2.989, 13.37], [8.601, 5.986, 9.753], [3.209, 7.967, 11.411], [2.778, 10.134, 8.402], [0.31, 8.894, 11.413], [1.266, 2.675, 8.292], [3.678, 4.028, 8.604], [6.469, 0.862, 6.907], [3.993, 6.574, 11.796], [3.982, 0.286, 11.48], [1.179, 5.542, 13.783], [7.447, 4.266, 8.167], [7.717, 10.283, 6.85], [4.834, 8.659, 7.615], [3.55, 8.438, 5.323], [6.714, 0.234, 9.891], [1.484, 5.181, 7.012], [7.299, 7.582, 7.6], [4.14, 6.364, 14.86], [7.616, 9.461, 9.318], [5.022, 6.927, 17.552], [5.354, 0.035, 5.982], [3.71, 9.282, 12.152], [2.321, 7.546, 5.945], [2.493, 1.189, 15.607], [6.402, 1.635, 15.896], [3.388, 4.957, 23.307], [5.833, 8.451, 23.355], [7.524, 1.413, 19.649], [6.153, 6.699, 21.543], [7.27, 1.451, 21.823], [10.166, 6.539, 17.349], [3.432, 6.696, 21.347], [7.774, 10.174, 17.786], [2.221, 8.611, 19.729], [8.687, 10.199, 21.346], [7.27, 4.95, 21.829], [8.641, 8.451, 23.304], [3.387, 1.452, 23.298], [2.021, 8.448, 21.825], [5.828, 1.446, 23.348], [1.034, 4.941, 17.85], [2.692, 9.711, 17.575], [7.265, 3.228, 17.77], [9.172, 10.388, 19.278], [7.621, 6.836, 17.727], [8.634, 1.453, 23.299], [2.399, 1.332, 19.776], [1.096, 8.522, 17.849], [9.935, 6.699, 22.932], [10.053, 8.468, 19.235], [2.022, 4.95, 21.829], [4.686, 10.197, 22.926], [6.152, 3.201, 21.541], [0.907, 10.2, 21.545], [6.246, 5.096, 17.72], [1.89, 3.018, 17.754], [5.832, 4.946, 23.358], [9.889, 3.477, 17.195], [8.68, 3.204, 21.347], [4.684, 6.698, 22.934], [2.018, 1.451, 21.827], [3.431, 3.207, 21.348], [8.972, 6.686, 19.293], [7.273, 8.449, 21.828], [3.272, 3.088, 19.234], [0.902, 6.698, 21.538], [7.548, 5.174, 15.799], [4.71, 1.756, 18.825], [10.458, 10.266, 17.326], [8.895, 3.254, 19.148], [8.639, 4.957, 23.304], [3.434, 10.197, 21.342], [0.901, 3.2, 21.537], [1.687, 8.258, 15.745], [7.553, 8.392, 19.748], [10.038, 1.63, 19.274], [10.062, 4.942, 19.416], [0.826, 1.82, 16.322], [5.173, 10.081, 17.688], [9.934, 10.198, 22.934], [3.694, 6.655, 19.261], [0.583, 8.447, 23.354], [0.577, 1.451, 23.356], [4.683, 3.199, 22.934], [2.227, 4.902, 19.647], [0.582, 4.947, 23.355], [7.474, 5.068, 19.582], [3.39, 8.45, 23.297], [3.64, 10.204, 19.236], [9.932, 3.2, 22.932], [6.336, 8.48, 18.154], [4.691, 4.799, 19.012], [6.372, 1.29, 17.87], [6.157, 10.198, 21.535], [8.68, 6.701, 21.346], [8.669, 6.541, 16.148], [4.919, 4.238, 16.303], [2.189, 6.796, 18.01], [9.496, 1.258, 15.182], [4.804, 8.42, 19.546], [0.7, 7.541, 14.079], [6.699, 8.585, 15.921], [5.322, 6.351, 13.485], [3.286, 3.861, 14.269], [8.169, 3.074, 15.611], [4.39, 1.592, 14.697], [7.481, 10.111, 13.942], [4.828, 9.806, 14.654], [8.795, 0.916, 12.786], [2.3, 5.102, 16.271], [9.303, 7.817, 15.045], [3.803, 8.508, 16.107], [6.225, 7.858, 13.383], [8.766, 9.834, 15.841], [0.736, 3.131, 14.767]]}, "run_times": ["melt and quench of 2 cells with the learned potential PET-MAD, 64 runs (164 atoms): 2,831 to 5,038 s each on 4 vCPUs (AMD EPYC, Intel Xeon).", "r²SCAN relaxation, 128 runs (164 atoms): 103 to 878 s each on 16 vCPUs (AMD EPYC, Intel Xeon).", "HSE06 single point, 4 runs (164 atoms): 434 to 702 s each on 16 vCPUs (AMD EPYC, Intel Xeon)."]}